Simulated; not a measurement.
{"step": "CCCH2CH2CH(O)CO* → CCCH2CH2CHO* + CO*", "face": "Ir(100)", "about": "Part of a network of reactions for the thermal atomic layer deposition of Ir on itself. The slab was cut from the crystal at rev-vdW-DF2's lattice (a = 3.859 Å), and is 7.7 Å thick, with its lowest 60% of atoms held. In rev-vdW-DF2 its surface energy is 22% above that of the lowest face that was tried, (111). In rev-vdW-DF2's tests of this slab with Cl, CO and an adatom, a finer k-mesh than the energies' moved an energy of adsorption by up to 0.009 eV (0.5%), a wider cell (where the site was the same) by 0.02 eV (0.9%), and more held layers by 0.06 eV (3.3%), where the percentages are of those energies' mean size. This face is as it was cut. A real clean Ir(100) takes on a denser, nearly hexagonal top layer, which many adsorbates undo, and which wasn't calculated.", "method": "Plane-wave PAW DFT in our DFT code. rev-vdW-DF2 made the structures and vibrations, from starts that learned potentials proposed, and r²SCAN+rVV10, optB88-vdW and RPBE are single points on those structures. optB88-vdW is close kin to rev-vdW-DF2, so their agreement shows little, and RPBE has no dispersion, so it binds large fragments too weakly. A star marks what is adsorbed. Each fragment is alone in its cell on a clean face, where a film that grows is crowded and rough. Energies are electronic, with no zero-point energy unless they say so. The slab is Ir80, with its lowest 48 atoms held, in a cell of 1.19 nm² by 25 Å, with a dipole correction. Its k-mesh is 2×2 shifted for structures and 3×3 shifted for energies, which are extrapolated from a Gaussian smearing of 0.2 eV. Each energy had a search for lower electronic states. rev-vdW-DF2's also tested for a magnet, and the other methods have spin only where it found one. Wavenumbers are with the slab held still, so by the reduced mass the stretch of a bond to one of its atoms is too low, by up to about half where that atom is much the lighter. Reactants and products are each at their lowest found, and apart, from runs that aren't among those timed here. Atoms count as bonded within 1.22 times the sum of their covalent radii plus 0.1 Å, and hollows of different stacking aren't told apart.", "search": "The learned potential PET-MAD began 18 scans and 40 guesses with the bonds half made, and refined the lowest, which it also tried at 24 other places. Another learned potential climbed from 32 copies of the lowest tops. DFT tried 3 of the lowest paths, and a lower one may exist. Moves between sites and conformers are taken to be faster than the step. One calculator jumped between all these structures, which is the likely cause of any warning on its trajectory's energy.", "known_errors": ["Against 15 barriers of small molecules on Ru, Rh, Ir and NiAl, derived from measurements (three are those of functionals that match molecular beams, one of them RPBE), the mean absolute error was 0.41 eV (46% of the mean size) in rev-vdW-DF2, 0.50 (55%) in r²SCAN+rVV10, 0.35 (39%) in optB88-vdW and 0.16 (18%) in RPBE. On average rev-vdW-DF2 put the 7 from the gas 0.56 eV (77%) too low, the 5 splittings on the surface 0.29 eV (31%) too low and the 3 recombinations 0.28 eV (22%) too high. In rev-vdW-DF2, 29 differences between them of over 0.2 eV (0.87 on average) were 58% off, and 86% had the right sign. So rev-vdW-DF2 missed our pass mark (0.2 eV and 25%, with differences under 50% off and 85% right in sign). RPBE met it. Trends between faces are barely tested. No measured case had a halogen, a precursor or a large ligand, or was on Mo or a silicide.", "A random 162 steps were searched again on PET-MAD alone, about three times as hard and from another seed. In rev-vdW-DF2 its top was over 0.1 eV lower (about 14% of a typical barrier) in 24, and that much higher in 11. Only 10 of the lower ones were converged saddles that lead to the products, and those were at most 0.5 eV lower.", "As a test of the program alone, VASP made r²SCAN+rVV10 single points on the same structures for 1099 steps of smaller fragments without spin. Its barriers differed from our DFT code's by a mean 0.004 eV (0.6% of their mean size), and by at most 0.03."], "outcome": "The top is a saddle that was converged on DFT's forces, with a negative curvature along its mode. DFT relaxations from its two sides gave the structures before and after it. Those could stop at 0.05 eV/Å, so either may be a shelf and no true minimum.", "top_above_the_reactants_eV": {"rev-vdW-DF2": 0.58, "r²SCAN+rVV10": 0.61, "optB88-vdW": 0.55, "RPBE": 0.53, "range": "0.08 eV, 14% of their mean size (0.06 eV without RPBE)"}, "reaction_energy_eV": {"rev-vdW-DF2": -1.09, "r²SCAN+rVV10": -1.24, "optB88-vdW": -1.02, "RPBE": -1.18, "range": "0.22 eV, 19% of their mean size (0.22 eV without RPBE)", "signs": "agree"}, "rates": {"about": "By transition-state theory, at kT/h over the highest in free energy of the top and the two sides, with no tunnelling, diffusion or count of equivalent paths. Where two fragments meet, a constant is per site, and is to be multiplied by both coverages. The adsorbate's atoms vibrate harmonically on a rigid slab, with imaginary modes and those under 50 cm⁻¹ raised to that, which understates the entropy of what is loosely bound.", "°C": [200, 300, 400], "forward": {"rev-vdW-DF2_zero_point_change_to_the_top_eV": -0.08, "rev-vdW-DF2_prefactor_over_the_top_at_300_°C_per_s": "2.9e+13", "log10_rate_constant_per_s": {"rev-vdW-DF2": [8.0, 9.1, 9.8], "r²SCAN+rVV10": [7.7, 8.8, 9.6], "optB88-vdW": [8.3, 9.3, 10.0], "RPBE": [8.5, 9.5, 10.2], "range": [0.8, 0.7, 0.6], "range_without_RPBE": [0.6, 0.5, 0.4]}}, "backward": {"rev-vdW-DF2_zero_point_change_to_the_top_eV": 0.06, "rev-vdW-DF2_prefactor_over_the_top_at_300_°C_per_s": "3.3e+12", "log10_rate_constant_per_s": {"rev-vdW-DF2": [-5.9, -2.6, -0.4], "r²SCAN+rVV10": [-7.8, -4.2, -1.7], "optB88-vdW": [-4.8, -1.7, 0.4], "RPBE": [-6.3, -3.0, -0.7], "range": [3.0, 2.5, 2.1], "range_without_RPBE": [3.0, 2.5, 2.1]}}}, "in_rev-vdW-DF2": {"apart": {"CCCH2CH2CH(O)CO*": "C to 3 Ir; C to 2 Ir; O to 2 Ir; C to 1 Ir", "CCCH2CH2CHO*": "C to 2 Ir (×3); H to 1 Ir; O to 2 Ir", "CO*": "C to 1 Ir"}, "along_the_path": {"before": {"eV_against_the_top_on_the_structures_mesh": -0.56, "parting_C9–C12_Å": 1.57, "bonded": "C to 3 Ir; C to 2 Ir; O to 2 Ir; C to 1 Ir"}, "top": {"eV_against_the_top_on_the_structures_mesh": 0.0, "parting_C9–C12_Å": 2.13, "bonded": "C to 3 Ir; C to 2 Ir; O to 2 Ir; C to 1 Ir"}, "after": {"eV_against_the_top_on_the_structures_mesh": -1.26, "parting_C9–C12_Å": 3.41, "bonded": "C to 2 Ir (×2); C to 1 Ir (×2); O to 1 Ir"}}, "at_the_top": {"bonds_to_the_slab_Å": {"C1–Ir(s)": [2.0, 2.0, 2.48], "C2–Ir(s)": [2.08, 2.12], "O11–Ir(s)": [2.1, 2.13], "C12–Ir(s)": [1.94]}, "own_bonds_Å": {"C1–C2": 1.42, "C2–C3": 1.5, "C3–C6": 1.55, "C6–C9": 1.51, "C9–O11": 1.32, "C12–O13": 1.18}, "bader_charge_e": -0.88, "bader_charges_e": {"C1": -0.32, "C2": -0.23, "C3": 0.07, "C6": 0.05, "C9": 0.61, "O11": -1.05, "C12": 0.84, "O13": -1.09}, "work_function_eV": {"clean": 5.81, "with_it": 4.95}, "d_band_centre_of_the_bonded_atoms_when_clean_eV": -2.02, "largest_move_of_a_slab_atom_Å": 0.15, "wavenumbers_cm-1": "475i 56 110 165 179 224 245 268 299 344 372 394 400 412 454 508 576 648 790 841 859 910 965 1027 1150 1176 1207 1272 1299 1326 1333 1403 1409 1802 2903 2936 2977 2998 3007", "structure_Å": "C1 0.00 0.00 1.21; C2 0.12 1.35 1.61; C3 0.03 2.08 2.92; H4 0.44 3.09 2.77; H5 0.68 1.57 3.65; C6 -1.38 2.20 3.53; H7 -1.71 1.21 3.90; H8 -1.33 2.87 4.40; C9 -2.49 2.69 2.64; H10 -3.38 3.12 3.13; O11 -2.76 1.93 1.59; C12 -1.78 4.61 2.04; O13 -1.74 5.23 3.04; Ir(s) -1.26 1.81 0.07; Ir(s) -1.37 -0.94 0.09; Ir(s) 1.38 -0.94 0.09; Ir(s) 1.41 1.84 0.05; Ir(s) -4.19 1.84 0.07; Ir(s) -1.38 4.58 0.14"}}, "run_times": ["a search for a fragment's poses with the learned potential PET-MAD (93 atoms): 1,013 s on 16 vCPUs (Intel Xeon).", "a search for a step's saddles with the learned potential PET-MAD (93 atoms): 851 s on 16 vCPUs (Intel Xeon).", "rev-vdW-DF2 search for a saddle and its ends in our DFT code, with the learned potential PET-MAD choosing the steps (93 atoms): 1,162 s on 16 vCPUs (AMD EPYC).", "rev-vdW-DF2 relaxation of a slab in our DFT code (80 atoms): 58 s on 16 vCPUs (Intel Xeon).", "rev-vdW-DF2 single point on a slab in our DFT code, with a search for lower electronic states, 3 runs (80 to 93 atoms): 29 to 641 s each on 16 vCPUs (AMD EPYC).", "r²SCAN+rVV10 single point on a slab in our DFT code, with a search for lower electronic states, 2 runs (80 to 93 atoms): 193 to 249 s each on 16 vCPUs (AMD EPYC).", "optB88-vdW single point on a slab in our DFT code, with a search for lower electronic states, 2 runs (80 to 93 atoms): 49 to 113 s each on 16 vCPUs (AMD EPYC, Intel Xeon).", "RPBE single point on a slab in our DFT code, with a search for lower electronic states, 2 runs (80 to 93 atoms): 56 to 96 s each on 16 vCPUs (AMD EPYC, Intel Xeon).", "searches for saddles and their ends with a learned potential, and not DFT (93 atoms): 17 s on one shared H100.", "rev-vdW-DF2 force constants of an adsorbate by finite differences in our DFT code, 3 runs (93 atoms): 681 to 1,547 s each on 16 vCPUs (AMD EPYC, Intel Xeon)."]}